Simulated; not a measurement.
{"series": "Ta(CH3)3Cl2* → Ta(CH2)(CH3)2Cl2* + H*, on the clean faces of conductors", "what_changes": "the face", "about": "These values are gathered from the members' own records, and the series may have further members that aren't given here. A pair of members is compared in the methods that have both. The methods disagree on it if two put it in opposite orders, each by more than any stated margin, and it's otherwise too close to tell if one is within that margin. Signs are counted likewise. A percentage is null where the mean size is within the margin. Agreement between methods doesn't show that they're right.", "quantities": [{"quantity": "the reaction's energy, in eV", "methods_and_checks": ["Plane-wave PAW DFT. rev-vdW-DF2 made the structures and vibrations, from starts that learned potentials proposed, and r²SCAN+rVV10, optB88-vdW and RPBE are single points on those structures. optB88-vdW is close kin to rev-vdW-DF2, so their agreement shows little, and RPBE has no dispersion, so it binds large fragments too weakly. A star marks what is adsorbed. Each fragment is alone in its cell on a clean face, where a film that grows is crowded and rough. Energies are electronic, with no zero-point energy unless they say so. Against 9 binding energies of H, O and small molecules on Ru, Rh and Ir, derived from measurements, the mean absolute error was 0.33 eV (29% of the mean size) in rev-vdW-DF2, 0.49 (43%) in r²SCAN+rVV10, 0.33 (29%) in optB88-vdW and 0.29 (25%) in RPBE. In rev-vdW-DF2, all of them were too strong. RPBE's error is mostly that of NH₃ and two alkanes, which it binds too weakly or not at all. In rev-vdW-DF2, 7 differences between them of over 0.2 eV (0.61 on average) were 25% off, and 100% had the right sign. So rev-vdW-DF2 missed our pass mark (0.2 eV and 25%, with differences under 50% off and 85% right in sign). Trends between faces are barely tested. No measured case had a halogen, a precursor or a large ligand, or was on Mo or a compound. In all 26 whole reactions that were checked against tabulated enthalpies (of metal halides, carbonyls and RuO₄), all four methods put the way from the gaseous precursor to the film too far uphill, by a mean 1.6 to 1.9 eV a molecule (47% to 57% of the mean size). Their spread doesn't show this error, and how it's shared among the steps is unknown."], "members": [{"member": "Al₃Ta(110)", "note": "Ta(CH3)3Cl2* is taken as it lands from the gas, with no full bond from its Ta to the slab. A form with one may be much lower, and may be the one in which it lands on another face. ", "rev-vdW-DF2": -0.72, "r²SCAN+rVV10": -0.77, "optB88-vdW": -0.63, "RPBE": 0.03}, {"member": "TaSi₂(10-12)", "r²SCAN+rVV10": -0.77, "optB88-vdW": -0.47, "RPBE": -0.82}, {"member": "ε-TaN(10-11)", "rev-vdW-DF2": -1.2, "r²SCAN+rVV10": -1.35, "optB88-vdW": -1.21, "RPBE": -0.98}]}, {"quantity": "the barrier, as the rise from the reactants to the highest of them, the top and the products, in eV", "methods_and_checks": ["Plane-wave PAW DFT. rev-vdW-DF2 made the structures and vibrations, from starts that learned potentials proposed, and r²SCAN+rVV10, optB88-vdW and RPBE are single points on those structures. optB88-vdW is close kin to rev-vdW-DF2, so their agreement shows little, and RPBE has no dispersion, so it binds large fragments too weakly. A star marks what is adsorbed. Each fragment is alone in its cell on a clean face, where a film that grows is crowded and rough. Energies are electronic, with no zero-point energy unless they say so. Against 15 barriers of small molecules on Ru, Rh, Ir and NiAl, derived from measurements (three are those of functionals that match molecular beams, one of them RPBE), the mean absolute error was 0.41 eV (46% of the mean size) in rev-vdW-DF2, 0.50 (55%) in r²SCAN+rVV10, 0.35 (39%) in optB88-vdW and 0.16 (18%) in RPBE. On average rev-vdW-DF2 put the 7 from the gas 0.56 eV (77%) too low, the 5 splittings on the surface 0.29 eV (31%) too low and the 3 recombinations 0.28 eV (22%) too high. In rev-vdW-DF2, 29 differences between them of over 0.2 eV (0.87 on average) were 58% off, and 86% had the right sign. So rev-vdW-DF2 missed our pass mark (0.2 eV and 25%, with differences under 50% off and 85% right in sign). RPBE met it. Trends between faces are barely tested. No measured case had a halogen, a precursor or a large ligand, or was on Mo or a silicide. In all 26 whole reactions that were checked against tabulated enthalpies (of metal halides, carbonyls and RuO₄), all four methods put the way from the gaseous precursor to the film too far uphill, by a mean 1.6 to 1.9 eV a molecule (47% to 57% of the mean size). Their spread doesn't show this error, and how it's shared among the steps is unknown."], "members": [{"member": "Al₃Ta(110)", "note": "Ta(CH3)3Cl2* is taken as it lands from the gas, with no full bond from its Ta to the slab. A form with one may be much lower, and may be the one in which it lands on another face. ", "r²SCAN+rVV10": 0.67, "optB88-vdW": 0.69, "RPBE": 1.32}, {"member": "TaSi₂(10-12)", "rev-vdW-DF2": 0.52, "r²SCAN+rVV10": 0.57, "optB88-vdW": 0.53, "RPBE": 0.55}, {"member": "ε-TaN(10-11)", "note": "On PET-MAD the molecule broke as it landed in 36 of 112 tries, so it probably also has a faster way to split than this one.", "rev-vdW-DF2": 0.42, "r²SCAN+rVV10": 0.41, "optB88-vdW": 0.42, "RPBE": 0.41}]}]}